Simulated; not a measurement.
{"formula": "BaNb2Xe5F22", "space_group": "Fmmm", "property": "Bader charges", "method": {"name": "r²SCAN, with Bader's analysis of the density", "program": "our DFT code", "known_error": "In our tests on over 100 crystals, our DFT code's and VASP's mean charges of an element differed by 0.01 e in the median, and by about 0.3 e at most, in perchlorates, where our DFT code's match a calculation with all the electrons."}, "notes": ["Sites are numbered by element in the order of the structure's list, and are given only where an element's atoms differ by 0.05 e or more.", "A Bader charge is not an oxidation state: in a salt it's usually smaller, and in an alloy it also counts how the atoms share the space.", "Our own script averages the atoms' charges, and gives any maximum of the density on a bond between two like atoms of a non-metal or metalloid to those atoms.", "The values leave out spin–orbit coupling.", "The remaining notes are on the crystal's structure and ground state.", "The gap of a halide in r²SCAN is typically 25 to 35% too narrow, by our tests."], "structure": {"cell": {"a": 12.28, "b": 13.81, "c": 13.705}, "sites": [["Ba", "4a", 0, 0, 0], ["Nb", "8d", 0.25, 0, 0.25], ["Xe", "4b", 0, 0, 0.5], ["Xe", "8c", 0, 0.25, 0.25], ["Xe", "8e", 0.25, 0.25, 0], ["F", "8h", 0, 0.3547, 0], ["F", "16m", 0, 0.1786, 0.1216], ["F", "16n", 0.1234, 0, 0.1683], ["F", "16o", 0.185, 0.1161, 0], ["F", "32p", 0.1845, 0.0973, 0.3283]], "relaxed_in": "r²SCAN", "starting_structure": "a calculated one from the Materials Project"}, "values": {"mean_charges_e": {"Ba": 1.82, "Nb": 3.16, "Xe": 1.26, "F": -0.66}, "charges_of_unlike_sites_e": {"F1": -0.61, "F2": -0.62, "F3": -0.7, "F4": -0.62, "F5": -0.68}, "mean_basin_volumes_Å3": {"Ba": 23.1, "Nb": 8.5, "Xe": 33.9, "F": 16.1}}, "ground_state": {"method": "r²SCAN", "program": "our DFT code", "energy_above_hull_meV_per_atom": 0, "magnetic_order": "none"}, "notes_on_the_results": {"notes": ["The basins leave out 3% of the cell, where the density is under 0.001 electrons per bohr³."]}, "run_times": {"this_property": ["Our DFT code, r²SCAN single point with Bader charges (30 atoms, 4×4×4 k-mesh): 19 s on 16 vCPUs (AMD EPYC)."]}}